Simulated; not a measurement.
{"formula": "PaNpO4", "space_group": "P4/mmm", "property": "magnetic ground state among collinear orders", "method": {"name": "r²SCAN", "program": "dft", "known_error": "On compounds of Ce, Yb and the actinides in our tests, it told rightly whether a magnet has a net moment or is an antiferromagnet in 29 of 41, and gave moments to 30 of 43 that have no magnetic order."}, "notes": ["The moments are spins alone, and a site's is that within a sphere whose radius is about 0.4 of its atom's shortest bond.", "The values with spin–orbit coupling rest on a further run, with no atom moved and the spins started along c. All the others leave it out. A small change in an actinide's spin doesn't show that the coupling matters little.", "The polarisation is averaged over about 0.1 eV.", "Few compounds of Pa have been made, so a missing competing phase is likelier than usual.", "A partly filled 5f shell has several states in r²SCAN, and a calculation can end in one that is up to 0.1 eV per atom above the lowest, with another gap and another ranking of the magnetic orders.", "The moments on neptunium are the spins alone, without the orbital moment, which opposes the spin and is usually as large or larger. The real moments on neptunium, and their order, may be quite different, or they may vanish.", "r²SCAN can give a metal moments that are too large, or that the real one lacks, and can choose the wrong order."], "caution": "Some of these results are doubtful; see the notes after them.", "values": {"magnetic_order": "ferromagnetic", "kind_of_order_is_decided_in_this_method": false, "net_moment_μB_per_formula_unit": 4.0, "magnetisation_T": 0.57, "site_moments_μB": {"Pa": 0.26, "Np": 3.23}, "spin_polarisation_at_fermi_level_percent": 96, "whole_band_gap_of_the_insulating_spin_eV": 3.59, "with_spin_orbit": {"sizes_of_spin_moments_μB": {"Pa": 0.22, "Np": 3.05}, "net_spin_moment_μB_per_formula_unit": 3.78}, "without_it_on_the_same_k_points": {"sizes_of_spin_moments_μB": {"Pa": 0.27, "Np": 3.23}, "net_spin_moment_μB_per_formula_unit": 4.0}, "list_of_orders_from_another_structure_or_filling": [{"order": "spins opposed in all of the Np–Np pairs at 3.85 Å and all at 5.50 Å (no moment on Pa)", "energy_meV_per_magnetic_atom": -17.2}, {"order": "spins opposed in half of the Np–Np pairs at 3.85 Å and all at 5.50 Å (no moment on Pa)", "energy_meV_per_magnetic_atom": -9.9}, {"order": "parallel spins", "energy_meV_per_magnetic_atom": 0}, {"order": "spins opposed in all of the Np–Np pairs at 3.85 Å and none at 5.50 Å (no moment on Pa)", "energy_meV_per_magnetic_atom": 1.4}]}, "structure": {"cell": {"a": 3.85, "c": 5.493}, "sites": [["Pa", "1a", 0, 0, 0], ["Np", "1d", 0.5, 0.5, 0.5], ["O", "4i", 0, 0.5, 0.2363]], "relaxed_in": "r²SCAN", "starting_structure": "a calculated one from the Alexandria database"}, "ground_state": {"method": "r²SCAN", "program": "dft", "energy_above_hull_meV_per_atom": 0}, "notes_on_the_results": {"notes": ["By their coarse meshes of k-points, the list's energies can be several meV off.", "The runs in the list of orders had another structure, spin state or filling of the orbitals than the ground state, so their energies don't measure the coupling of its spins.", "The magnetic order is undecided, since the lowest states are too close to rank with confidence. One of them has opposed spins and no net moment, and the values are for another.", "This is the lowest state found from 20 collinear starts. The list's distances and energies, per Pa or Np atom, are from rougher runs with fewer k-points, on one structure close to the final one. With the two compared states relaxed and with the full k-points, the best other state (spins opposed in half of the pairs at 3.85 Å and all at 5.50 Å) lies 2.7 meV per Pa or Np atom higher. The list leaves out further states, from +6.3 up.", "Parallel spins gain 49 meV per Pa or Np atom on leaving the crystal's symmetry, under which the electrons share a degenerate level's orbitals equally. That comes from filling some of those orbitals rather than others, together with the distortion, and mostly from the filling if the atoms hardly move.", "Spin–orbit coupling, which the search of orders leaves out, splits an f shell's levels by itself, so the real crystal may gain nothing by distorting.", "A distortion to a lower symmetry shifts atoms by up to 0.02 Å, which is averaged out in the structure that is given.", "It is a half-metal, with its gap in the minority spin. r²SCAN puts the filled 5f levels of protactinium and neptunium too high and the empty ones too low, which can close a gap, and then makes its magnetic order and spin polarisation unreliable. Such salts are usually insulators, so the real crystal may well have a gap.", "Spin–orbit coupling takes the ground state's density of states at the Fermi level from 0.13 to 0.06 per eV per atom."]}}